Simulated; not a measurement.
{"formula": "Pt12Si5", "space_group": "I4/m", "property": "phonon-limited electrical resistivity", "method": {"name": "An attempt at harmonic phonons and their coupling to the electrons by linear response in r²SCAN, without spin–orbit coupling", "program": "dft", "known_error": "In our tests, several metals that have been made had an imaginary phonon in PBEsol, and of the 48 that didn't, three had one in r²SCAN."}, "notes": ["The remaining notes are on the crystal's structure and ground state.", "A real form can lie above another if it is made at high pressure or temperature. DFT can also misrank two forms, as r²SCAN puts rutile above anatase, and hcp Co above bcc."], "caution": "The crystal's structure or ground state is in some doubt; see the notes after the results.", "structure": {"cell": {"a": 9.53, "c": 5.527}, "sites": [["Pt", "8h", 0.0552, 0.3674, 0], ["Pt", "16i", 0.1217, 0.8255, 0.2499], ["Si", "2a", 0, 0, 0], ["Si", "8h", 0.1967, 0.5768, 0]], "relaxed_in": "r²SCAN", "starting_structure": "a calculated one from the Materials Project"}, "values": {"resistivity_300K_microohm_cm": null}, "ground_state": {"method": "r²SCAN", "program": "dft", "energy_above_hull_meV_per_atom": 122, "magnetic_order": "none"}, "notes_on_the_results": {"notes": ["No value is given. In r²SCAN it has an imaginary harmonic phonon, of 8.1i meV at q = (0.5, 0.5, 0) in the reciprocal axes of the cell that is given. The crystal may distort, or be held by its atoms' own motion, or the functional may be wrong. In that phonon, Pt has 74% of the atoms' mean square displacement and Si 26%. That displacement is 85% along c and 15% in the plane of a and b. Of the mean square motion between Pt and its nearest neighbours (Si), nearly all is across the bonds. Spin–orbit coupling is left out, which may matter with Pt.", "The remaining notes are on the crystal's structure and ground state.", "Another structure of this formula, one from the Materials Project in space group P4/n, lies 30 meV per atom below the crystal."]}, "run_times": {"this_property": ["r²SCAN single point, 2 runs (17 atoms): 8 s (32 k-points) and 25 s (360 k-points) on 4 vCPUs (AMD EPYC).", "r²SCAN relaxation (17 atoms, 160 k-points, 3 steps): 26 s on 4 vCPUs (Intel Xeon 6975P-C).", "r²SCAN DFPT electron–phonon coupling with its ground state, Boltzmann resistivity and Eliashberg equations, stopped early after an imaginary phonon (17 atoms, 6×6×6 k-mesh, 2×2×2 q-mesh): 5.2 min on 60 vCPUs (AMD EPYC).", "Together these used 5.2 vCPU-hours."]}}